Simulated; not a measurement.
{"formula": "La5RhS4", "space_group": "I4/mmm", "property": "relaxed structure and formation energy", "method": {"name": "r²SCAN+rVV10", "program": "dft"}, "notes": ["A learned potential took the relaxation's first steps, and DFT finished it. No distortion of lower symmetry was looked for, except any that an order of spins or orbitals brings, so the crystal may be unstable against one.", "The hull is built from a list of measured and predicted phases of these elements, in the same method. Most of those were relaxed by a learned potential and then loosely by DFT, which in a few left the potential's cell as it was.", "In our tests the cohesive energies of 22 transition metals missed by 0.4 eV per atom on average, and a compound carries its elements' errors in proportion.", "The states at the Fermi level are averaged over about 0.1 eV.", "A label such as La1 counts that element's sites, in the structure's order.", "The formation energy is relative to double hcp La, fcc Rh and orthorhombic S₈.", "Our list of phases has no other structure of this formula, so none was compared."], "structure": {"cell": {"a": 4.162, "c": 29.369}, "sites": [["La", "2a", 0, 0, 0], ["La", "4e", 0, 0, 0.2018], ["La", "4e", 0, 0, 0.4018], ["Rh", "2b", 0, 0, 0.5], ["S", "4e", 0, 0, 0.1015], ["S", "4e", 0, 0, 0.3018]], "relaxed_in": "r²SCAN+rVV10", "before_relaxation": {"source": "a calculated one from the Alexandria database", "space_group": "I4/mmm", "cell": {"a": 4.174, "c": 29.465}, "sites": [["La", "2a", 0, 0, 0], ["La", "4e", 0, 0, 0.202], ["La", "4e", 0, 0, 0.4015], ["Rh", "2b", 0, 0, 0.5], ["S", "4e", 0, 0, 0.1016], ["S", "4e", 0, 0, 0.3019]]}}, "values": {"formation_energy_eV_per_atom": -2.091, "energy_above_hull_meV_per_atom": 37, "cohesive_energy_eV_per_atom": 6.02, "band_gap_eV": 0.0, "states_at_fermi_level_per_eV_per_atom": 0.6, "unenhanced_sommerfeld_coefficient_mJ_per_K2_per_mol_of_atoms": 1.43, "density_g_per_cm3": 6.04, "volume_Å3_per_atom": 25.44, "magnetic_order": "none", "dimensions_of_bonding": 3, "is_polar": false, "nearest_neighbours_Å": {"La–Rh": 2.88, "La–S": 2.94}, "neighbours": {"La1": "4 Rh at 2.94 Å and 2 S at 2.98 Å", "La2": "6 S (5 at 2.94 and 1 at 2.95 Å) [LaS₆ octahedron]", "La3": "1 Rh at 2.88 Å and 5 S at 2.94 Å", "Rh": "6 La (2 at 2.88 and 4 at 2.94 Å) [octahedron]", "S1": "6 La (4 at 2.94, 1 at 2.95 and 1 at 2.98 Å)", "S2": "6 La at 2.94 Å"}, "lowest_mixture_of_other_formulas": [{"formula": "LaS", "space_group": "Fm-3m", "share_of_atoms": 0.8, "formation_energy_eV_per_atom": -2.466, "structure_is_from": "the Materials Project"}, {"formula": "LaRh", "space_group": "P6_3/mmc", "share_of_atoms": 0.2, "formation_energy_eV_per_atom": -0.777, "structure_is_from": "Alexandria"}], "energy_above_that_mixture_meV_per_atom": 37}, "notes_on_the_results": {"notes": ["Through its 2 S, La1 shares corners with 10 La (La–S–La 88 to 180°). Through its 6 S, La2 shares edges with 12 La, and corners with 6 La (La–S–La 176 to 180°). Through its 5 S, La3 shares edges with 8 La, and corners with 9 La (La–S–La 88 to 180°). That count leaves out Rh.", "No lower state came from starting with parallel or opposed spins."], "on_the_method": {"known_error": "On compounds with a large volume per atom in our tests, it missed measured formation enthalpies by 0.06 eV per atom and volumes by 1.7% on average. Its competing phases and elements may have used any of our builds. Put on one zero, their energies agreed within 0.13 meV per atom in nine of ten, but about one magnetic run in fifty ended in another state."}}, "run_times": {"relaxation_and_ground_state": ["The learned potential PET-MAD, first guess at the structure, which DFT may not use (10 atoms): 11 s on 4 vCPUs (AMD EPYC).", "r²SCAN+rVV10 single point, 12 runs (10 atoms): from 10 s (144 k-points, light settings) to 27 s (144 k-points, spin-polarised, light settings) on 4 vCPUs (AMD EPYC), summing to 3.5 min.", "r²SCAN+rVV10 single point, 2 runs (20 atoms, spin-polarised, light settings): 20 s (72 k-points) and 26 s (100 k-points) on 16 vCPUs (AMD EPYC).", "r²SCAN+rVV10 relaxation (10 atoms, 243 k-points, 6 steps): 12 s on 16 vCPUs (AMD EPYC).", "r²SCAN+rVV10 single point with band energies (10 atoms, 200 k-points, bands at 106 k-points): 11 s on 16 vCPUs (AMD EPYC).", "Together these used 33 vCPU-minutes."]}}